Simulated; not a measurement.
{"formula": "CoTi2S4", "space_group": "C2/m", "property": "orbital make-up of the electronic states", "method": {"name": "r²SCAN, with Löwdin's projections of the states", "program": "our DFT code", "known_error": "In our tests on 61 crystals, our DFT code and VASP agreed within 0.05 eV on a centre and 1 point on a share nine times in ten, but another choice of orbitals often changes a share by 10 to 60% of itself, and typically moves a centre by 0.1 eV, or by 0.3 for an early metal's d and 0.7 for a metal's p."}, "notes": ["Our DFT code projects the states on free atoms' orbitals, made orthogonal by Löwdin's method, and our own script averages over energy, so counts and shares are approximate.", "A shell's centre is the mean energy of the middle 80% of its filled states, over all its element's atoms, and its marks are the means around their 10% and 90% points. Its count includes its share of the bonds, so a formally empty shell has one too.", "Energies are from the Fermi level, and states are counted down to −12 eV, or −17 for Ti 3d and S 3p. A shell may have gaps between its marks, so its centre is a mean and needn't be a level. Weight in a distant band can pull a mark far out, and the centre too.", "Densities of states are of both spins, and are converged to about 5%, except beside narrow peaks and in dips. Those at the Fermi level are averaged over about 0.1 eV, so beside a steep edge they take in its tail.", "The rest of the states lies in shells that aren't named, such as most elements' outer s, or in no orbital, as between the atoms. Most metals' empty p shells aren't projected on, so their neighbours' counts and shares take in part of that weight.", "The remaining notes are on the crystal's structure and ground state.", "Without a U, r²SCAN can turn an insulating sulfide or selenide with moments into a metal, as r²SCAN did GaV₄S₈ in our tests, though most such metals had no gap in HSE06 either.", "r²SCAN can give a metal moments that are too large, or that the real one lacks, and can choose the wrong order."], "structure": {"cell": {"a": 12.761, "b": 3.414, "c": 5.905, "beta": 117.48}, "sites": [["Co", "2a", 0, 0, 0], ["Ti", "4i", 0.254, 0, 0.2432], ["S", "4i", 0.1194, 0, 0.7906], ["S", "4i", 0.375, 0, 0.7107]], "relaxed_in": "r²SCAN", "starting_structure": "a calculated one from the Materials Project"}, "values": {"filled_shells": {"Co 3d": {"electrons_per_atom": 7.7, "centre_eV": -2.14, "lower_mark_eV": -4.9, "upper_mark_eV": -0.9}, "Ti 3d": {"electrons_per_atom": 2.8, "centre_eV": -3.43, "lower_mark_eV": null, "upper_mark_eV": -0.5}, "S 3p": {"electrons_per_atom": 4.6, "centre_eV": -4.39, "lower_mark_eV": -6.4, "upper_mark_eV": -2.2}}, "states_at_the_fermi_level_per_eV_per_atom": 0.38, "mean_states_per_eV_per_atom_in_ranges_from_the_fermi_level": {"−1.5 to 0 eV": 0.53, "−0.3 to 0 eV": 0.32, "0 to 0.3 eV": 0.59, "0 to 1.5 eV": 0.85}, "shares_at_the_fermi_level_percent": {"Ti 3d": 69, "Co 3d": 13, "S 3p": 13, "the rest": 5}, "states_at_the_fermi_level_per_eV_per_atom_of_its_element": {"Co 3d": 0.35, "Ti 3d": 0.91, "S 3p": 0.084}}, "ground_state": {"method": "r²SCAN", "program": "our DFT code", "energy_above_hull_meV_per_atom": 0, "magnetic_order": "antiferromagnetic"}, "notes_on_the_results": {"notes": ["Part of Ti 3d lies far down, among the s bands, which pull its lower mark down to −8.5 eV, so that isn't given as a value.", "Within 1.5 eV of the Fermi level the density of states, per eV and atom and averaged over about 0.1 eV, is highest (1.33) at −1.00 eV. It stays above half of that from −1.18 to −0.78 eV. Within 1.5 eV of the Fermi level it is lowest (0.13) at −0.55 eV."]}, "run_times": {"this_property": ["Our DFT code, r²SCAN single point with density of states (14 atoms, 294 k-points, 1,560-point k-mesh for the density of states, spin-polarised): 61 s on 16 vCPUs (AMD EPYC)."]}}